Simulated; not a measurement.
{"formula": "BaAu2SiSe3S", "space_group": "P1", "property": "lattice thermal conductivity", "of": {"temperature_K": 600}, "method": {"name": "the phonons' Boltzmann equation with three-phonon, four-phonon and isotope scattering, and wave-like tunnelling between branches, on forces from r²SCAN+rVV10", "program": "The DFT code, phono3py 4.13 and FourPhonon 1.3, with our own scripts for the force constants", "known_error": "In our test of r²SCAN near 300 K on 7 crystals with such strongly damped phonons, it was typically a factor of 1.4 from the measured value, and mostly too low."}, "notes": ["Se and S are ordered here on sites with like surroundings, over which a real sample may mix them at random. The conductivity is the ordered model's. Scattering by disorder is left out, so the disordered alloy's may be several times lower, above all where it mixes unlike masses.", "The conductivity is a mean over directions, for the perfect lattice as it is at 0 K, whether or not that survives to this temperature.", "The force constants were fitted to the forces in 296 randomly displaced supercells, with Born charges found by perturbation theory with r²SCAN.", "The strongest bonds set the cubic forces' share, which says little of a loosely held atom.", "The carriers' medians are weighted by the heat that each mode carries, and that of the free path needn't be the product of the other two. These medians follow whichever modes still carry the heat, so more scattering can raise them.", "The carriers' speed along a direction is only its part that way, and the figures that name no direction are of the mean.", "Branches are counted from the lowest at each wavevector.", "The phonons' mesh has 1,331 wavevectors, and a listed mode's share of the heat is that of all its equivalent wavevectors together. The modes nearest Γ also stand for the longer waves that the mesh misses, so their shares, and those of the lowest frequencies, depend on the mesh. The four-phonon rates are sampled at random, so the lifetime and share of a mode that is scattered mostly that way can be far off.", "Tunnelling between branches is in the conductivity, and is left out of the shares of the heat and of the medians.", "An element's sites are numbered in the order in which the structure lists them.", "Wavevectors q are in the reciprocal axes of the conventional cell.", "The values leave out spin–orbit coupling."], "caution": "Some of these results are doubtful; see the notes after them.", "values": {"conductivity_W_per_m_K": 0.54, "conductivity_by_axis_W_per_m_K": {"a": 0.82, "b": 0.48, "c": 0.51}, "principal_conductivities_W_per_m_K": [0.28, 0.52, 0.82], "isotopically_pure_conductivity_W_per_m_K": 0.54, "conductivity_in_100_nm_grains_W_per_m_K": 0.49, "conductivity_by_axis_within_one_100_nm_grain_W_per_m_K": {"a": 0.73, "b": 0.43, "c": 0.46}, "frequency_below_which_heat_is_carried_in_100_nm_grains_cm-1": {"50%": 28, "90%": 72}, "percent_of_heat_by_the_lowest_three_branches_in_100_nm_grains": 65, "lattice_thermal_diffusivity_mm2_per_s": 0.35, "isochoric_heat_capacity_MJ_per_m3_K": 1.55, "heat_carriers": {"median_free_path_nm": 4.6, "median_speed_km_per_s": 1.2, "median_lifetime_ps": 4.1, "percent_of_heat_capacity_that_carries_half_the_heat": 2.1}, "heat_carriers_along_the_best_direction": {"median_speed_km_per_s": 1.1, "median_lifetime_ps": 3.6, "percent_of_heat_capacity_that_carries_half_the_heat": 1.6}, "heat_carriers_along_the_worst_direction": {"median_speed_km_per_s": 0.8, "median_lifetime_ps": 4.7, "percent_of_heat_capacity_that_carries_half_the_heat": 0.59}, "frequency_below_which_heat_is_carried_cm-1": {"50%": 26, "90%": 68}, "percent_of_heat_by_frequency_cm-1": {"0 to 10": 7, "10 to 20": 30, "20 to 30": 22, "30 to 40": 10, "40 to 50": 6, "50 to 60": 10, "60 to 70": 6, "70 to 80": 3, "80 to 90": 1, "90 to 100": 2, "over 100": 4}, "percent_of_heat_by_branch": {"1": 24, "2": 26, "3": 18, "4": 3, "5": 4, "6": 5, "7 to 24": 19}, "modes_that_carry_the_most_heat": [{"branch": 3, "at": "q = (1/11, 0, 0)", "equivalent_wavevectors": 2, "frequency_cm-1": 18, "speed_km_per_s": 3.1, "lifetime_ps": 18, "percent_of_heat": 2.1}, {"branch": 3, "at": "q = (1/11, 1/11, 1/11)", "equivalent_wavevectors": 2, "frequency_cm-1": 19, "speed_km_per_s": 3.1, "lifetime_ps": 15, "percent_of_heat": 1.9}, {"branch": 2, "at": "q = (1/11, 0, 0)", "equivalent_wavevectors": 2, "frequency_cm-1": 10, "speed_km_per_s": 1.7, "lifetime_ps": 49, "percent_of_heat": 1.8}, {"branch": 2, "at": "q = (1/11, 1/11, 1/11)", "equivalent_wavevectors": 2, "frequency_cm-1": 10, "speed_km_per_s": 1.7, "lifetime_ps": 44, "percent_of_heat": 1.5}, {"branch": 3, "at": "q = (0, 1/11, 0)", "equivalent_wavevectors": 2, "frequency_cm-1": 13, "speed_km_per_s": 2.3, "lifetime_ps": 22, "percent_of_heat": 1.4}, {"branch": 3, "at": "q = (0, 0, 1/11)", "equivalent_wavevectors": 2, "frequency_cm-1": 12, "speed_km_per_s": 2.2, "lifetime_ps": 21, "percent_of_heat": 1.2}, {"branch": 1, "at": "q = (1/11, 0, 1/11)", "equivalent_wavevectors": 2, "frequency_cm-1": 6, "speed_km_per_s": 1.4, "lifetime_ps": 50, "percent_of_heat": 1.2}, {"branch": 3, "at": "q = (1/11, 1/11, 0)", "equivalent_wavevectors": 2, "frequency_cm-1": 20, "speed_km_per_s": 3.1, "lifetime_ps": 8.8, "percent_of_heat": 1.1}], "heat_capacity_weighted_anharmonic_linewidth_percent_of_frequency": 7.9, "that_linewidth_without_four_phonon_scattering_percent": 4.2, "cubic_forces_at_classical_thermal_displacements_percent_of_harmonic": 28, "four_phonon_percent_of_heat_carrying_phonons_scattering": 24, "tunnelling_percent_of_conductivity": 21}, "structure": {"cell": {"a": 6.518, "b": 6.527, "c": 6.517, "alpha": 74.21, "beta": 60.23, "gamma": 60.78}, "sites": [["Ba", "1a", 0, 0, 0], ["Au", "1a", 0.1731, 0.3166, 0.3244], ["Au", "1a", 0.8344, 0.6671, 0.6837], ["Si", "1a", 0.4877, 0.5002, 0.5113], ["Se", "1a", 0.4648, 0.5118, 0.1677], ["Se", "1a", 0.5375, 0.8301, 0.4942], ["Se", "1a", 0.8411, 0.1634, 0.5232], ["S", "1a", 0.1521, 0.4924, 0.8264]], "relaxed_in": "r²SCAN+rVV10", "starting_structure": "a calculated one from the Open Quantum Materials Database"}, "ground_state": {"method": "r²SCAN+rVV10", "program": "dft", "energy_above_hull_meV_per_atom": 46, "magnetic_order": "none"}, "notes_on_the_results": {"notes": ["The direction of the lowest principal value lies 42° from the normal to a and c.", "The conductivity would be 28% higher without four-phonon scattering, and unchanged in the relaxation-time approximation.", "Our own correction for the longest sound waves, which phono3py's mesh samples poorly, gives 8% of the conductivity.", "The grains' walls are taken to scatter every phonon. The conductivity in grains includes 0.11 W/(m K) of tunnelling, which was calculated again with the walls' scattering added to the modes' widths. The values by axis within one grain include tunnelling.", "Tunnelling isn't calculated again for the mean values without four-phonon scattering and with one isotope of each element, but is held at 0.11 W/(m K).", "By the fitted force constants, the lowest optical mode at Γ is 29 cm⁻¹, with 54% of its kinetic energy on Ba, 21% on Au (17% on Au1) and 21% on Se; and the lowest mode of the waves that double the cell, at q = (1/2, 1/2, 0), is 11 cm⁻¹, with 42% of its kinetic energy on Se (17% on Se1 and 16% on Se3), 37% on Au (25% on Au1 and 12% on Au2) and 13% on Ba. Under 40 cm⁻¹ the fit can be off by tens of cm⁻¹, and can hide a weak instability. A mode can be low because its atoms are heavy, so these shares needn't show which atom is held most loosely.", "At 600 K its phonons are strongly damped. Heat then also shifts their frequencies, which is left out, and can change the value by a third or more.", "In its harmonic spectrum, by frozen waves, a mode at Γ or on the zone's boundary is too soft, beside the calculation's noise, to be sure of its frequency or that it's real.", "The remaining notes are on the crystal's structure and ground state.", "At its size, the gap in r²SCAN+rVV10 is typically 20 to 40% too narrow, by our tests, and can be under half the real one."]}, "run_times": {"this_property": ["Drawing of randomly displaced supercells: 2 s on 4 vCPUs (AMD EPYC).", "r²SCAN+rVV10 single point, 220 runs: from 6 s (32 atoms, 9 k-points) to 23 s (24 atoms, 36 k-points) on 16 vCPUs, summing to 42 min.", "r²SCAN+rVV10 single point, 80 runs (24 atoms): from 11 s (9 k-points) to 16 s (12 k-points) on 4 vCPUs (AMD EPYC), summing to 18 min.", "r²SCAN DFPT permittivity and Born charges with their ground state (8 atoms, 5×5×5 k-mesh, further k-points of its own for the field's response): 67 s on 16 vCPUs (AMD EPYC).", "phono3py and FourPhonon, phonon Boltzmann transport with three-phonon scattering and randomly sampled four-phonon processes, after a fit of force constants to given forces (8 atoms, 1,331 three-phonon q-points): 19 min on 16 vCPUs (AMD EPYC).", "Together these used 18 vCPU-hours."]}}